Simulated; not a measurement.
{"formula": "Cs2VTe3", "space_group": "Cmcm", "property": "magnetic ground state among collinear orders", "method": {"name": "r²SCAN+rVV10", "program": "dft", "known_error": "On insulators without a U in our tests, it told rightly whether a magnet has a net moment or is an antiferromagnet in 124 of 135, missed measured ordered moments by 0.4 μB on average, and gave an order to 9 of 22 that really have none. Its competing phases and elements may have used any of our builds. Put on one zero, their energies agreed within 0.13 meV per atom in nine of ten, but about one magnetic run in fifty ended in another state."}, "notes": ["The moments are spins alone, and a site's is that within a sphere whose radius is about 0.4 of its atom's shortest bond.", "A label such as Te1 counts that element's sites, in the structure's order.", "The values with spin–orbit coupling rest on a further run, with no atom moved and the spins started along c. All the others leave it out.", "Without a U, the gap in r²SCAN+rVV10 of a compound with moments on an open d shell can be several times too narrow."], "caution": "Some of these results are doubtful; see the notes after them.", "structure": {"cell": {"a": 13.196, "b": 10.11, "c": 7.327}, "sites": [["Cs", "8g", 0.1526, 0.1709, 0.25], ["V", "4c", 0, 0.5862, 0.25], ["Te", "4c", 0, 0.8361, 0.25], ["Te", "8e", 0.3664, 0, 0]], "relaxed_in": "r²SCAN+rVV10", "starting_structure": "a calculated one from the Open Quantum Materials Database"}, "values": {"magnetic_order": "antiferromagnetic", "kind_of_order_is_decided_in_this_method": false, "net_moment_μB_per_formula_unit": 0.0, "site_moments_μB": {"V": [1.37, -1.37], "Te1": [0.08, -0.08], "Te2": [0.1, -0.1]}, "with_spin_orbit": {"sizes_of_spin_moments_μB": {"V": 1.39}}, "without_it_on_the_same_k_points": {"sizes_of_spin_moments_μB": {"V": 1.37}}, "list_of_orders": [{"order": "the ground state's order (spins opposed in none of the V–V pairs at 4.06 Å and half at 8.24 Å)", "energy_meV_per_magnetic_atom": -0.7}, {"order": "spins opposed in none of the V–V pairs at 4.06 Å and all at 8.24 Å", "energy_meV_per_magnetic_atom": -0.3}, {"order": "parallel spins", "energy_meV_per_magnetic_atom": 0}, {"order": "spins opposed in 1/4 of the V–V pairs at 4.06 Å and half at 8.24 Å", "energy_meV_per_magnetic_atom": 13.3}, {"order": "spins opposed in all of the V–V pairs at 4.06 Å and all at 8.24 Å", "energy_meV_per_magnetic_atom": 71}]}, "ground_state": {"method": "r²SCAN+rVV10", "program": "dft", "energy_above_hull_meV_per_atom": 14}, "notes_on_the_results": {"notes": ["By their coarse meshes of k-points, the list's energies can be several meV off.", "The magnetic order is undecided, since the lowest states are too close to rank with confidence. One of them has a net moment of 1.0 μB per formula unit, and the values are for another. Spins are parallel out to 7.33 Å, and opposed in half of the V–V pairs at 8.24 Å and in half at 8.31 Å. The spins form (110) layers 1.4 to 6.6 Å apart, two up and two down.", "This is the lowest state found from nine collinear starts. The list's distances and energies, per V, are from rougher runs with fewer k-points, on the structure relaxed from parallel spins. With the full k-points, and relaxed only where that promised a gain, this state lies 0.7 meV per V below parallel spins. Relaxing this order promised next to no gain, so its structure is the one to which the parallel start relaxed. The gap depends on the order: in r²SCAN+rVV10 and on the same k-points, another state, with a net moment of 1.0 μB per formula unit, has a gap that is 0.05 eV narrower. The list leaves out further states, from +29 up.", "The ground state's band edges weren't searched for again with spin–orbit coupling, so its gap with that may be too wide."]}}